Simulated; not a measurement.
{"formula": "C6H18CaN2O7", "space_group": "C2/c", "property": "band gap", "method": {"name": "HSE06, without phonons or spin–orbit coupling, but for the values that name the coupling", "program": "dft", "known_error": "In our tests on crystals of molecules or rare-gas atoms, HSE06's gap was 2 to 4.6 eV narrower than our G₀W₀'s and 3.8 narrower than one measured band gap, though 0.3 above one edge of absorption."}, "notes": ["Coordinates of k are in the reciprocal axes of the conventional cell."], "structure": {"cell": {"a": 13.879, "b": 6.384, "c": 13.573, "beta": 109.44}, "sites": [["Ca", "4e", 0, 0.2358, 0.25], ["C", "8f", 0.102, 0.0399, 0.605], ["C", "8f", 0.1367, 0.1765, 0.0825], ["C", "8f", 0.2472, 0.21, 0.1524], ["O", "4e", 0, 0.6015, 0.25], ["O", "8f", 0.0429, 0.0523, 0.6574], ["O", "8f", 0.1364, 0.1987, 0.5712], ["O", "8f", 0.1593, 0.2072, 0.3833], ["N", "8f", 0.0708, 0.3376, 0.1037], ["H", "8f", 0.0029, 0.3389, 0.0438], ["H", "8f", 0.0221, 0.3002, 0.7062], ["H", "8f", 0.1025, 0.4819, 0.1044], ["H", "8f", 0.1333, 0.1766, 0.0004], ["H", "8f", 0.1546, 0.1896, 0.4537], ["H", "8f", 0.2296, 0.2492, 0.3936], ["H", "8f", 0.202, 0.4045, 0.864], ["H", "8f", 0.2265, 0.1343, 0.8602], ["H", "8f", 0.2541, 0.1961, 0.2347]], "relaxed_in": "r²SCAN+rVV10", "starting_structure": "a measured one from the Crystallography Open Database"}, "values": {"band_gap_eV": 6.5, "gap_type": "direct", "valence_top_at": "zone-boundary point k = (0.5, 0.5, 0)", "conduction_bottom_at": "zone-boundary point k = (0.5, 0.5, 0)", "least_direct_gap_eV": 6.5, "band_gap_with_spin_orbit_eV": 6.5}, "ground_state": {"method": "r²SCAN+rVV10", "program": "dft", "energy_above_hull_meV_per_atom": 62, "band_gap_eV": 5.22, "magnetic_order": "none"}, "notes_on_the_results": {"notes": ["The valence bands are as high at a point near k = (0.06, 0.53, 0), to within 0.01 eV.", "Spin–orbit coupling doesn't change the gap in r²SCAN on this structure, and so is taken not to change HSE06's."]}, "run_times": {"this_property": ["HSE06 single point with band energies (68 atoms, 15 k-points, bands at 6 k-points): 24 s on 16 vCPUs (AMD EPYC).", "r²SCAN single point, 2 runs (68 atoms): 7 s (25 k-points) and 28 s (72 k-points) on 16 vCPUs.", "r²SCAN single point with band energies, 3 runs (68 atoms, 25 k-points): from 16 s (bands at 58 k-points) to 19 s (bands at 46 k-points) on 16 vCPUs (AMD EPYC), summing to 51 s.", "r²SCAN+SOC single point with band energies (68 atoms, 25 k-points, with a search for the band edges over many further k-points): 21 s on 16 vCPUs (AMD EPYC).", "Together these used 35 vCPU-minutes.", "Of these, the runs added for a study of the band edges with spin–orbit coupling (methods run: r²SCAN, r²SCAN+SOC) used 29 vCPU-minutes.", "A calculation may also rest on runs that weren't added for it."]}}